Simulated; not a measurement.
{"formula": "WO2I2", "space_group": "P4/mmm", "property": "Bader charges", "method": {"name": "r²SCAN+rVV10, with Bader's analysis of the density", "program": "our DFT code", "known_error": "In our tests on over 100 crystals, our DFT code's and VASP's mean charges of an element differed by 0.01 e in the median, and by about 0.3 e at most, in perchlorates, where our DFT code's match a calculation with all the electrons."}, "notes": ["A Bader charge is not an oxidation state: in a salt it's usually smaller, and in an alloy it also counts how the atoms share the space.", "Our own script averages the atoms' charges, and gives any maximum of the density on a bond between two like atoms of a non-metal or metalloid to those atoms.", "Electrons between the atoms, as in an electride, count as an atom's unless the density has a maximum there.", "The values leave out spin–orbit coupling."], "caution": "The crystal's structure or ground state is in some doubt; see the notes after the results.", "values": {"mean_charges_e": {"W": 2.63, "O": -1.09, "I": -0.22}, "mean_basin_volumes_Å3": {"W": 10.8, "O": 14.0, "I": 45.2}}, "structure": {"cell": {"a": 3.785, "c": 9.273}, "sites": [["W", "1a", 0, 0, 0], ["O", "2f", 0, 0.5, 0], ["I", "2g", 0, 0, 0.2913]], "relaxed_in": "r²SCAN+rVV10", "starting_structure": "a calculated one from the Alexandria database"}, "ground_state": {"method": "r²SCAN+rVV10", "program": "our DFT code", "energy_above_hull_meV_per_atom": 24, "magnetic_order": "none"}, "notes_on_the_results": {"notes": ["The basins leave out 3% of the cell, where the density is under 0.001 electrons per bohr³.", "The remaining notes are on the crystal's structure and ground state.", "The crystal lies 24 meV per atom above another structure of this formula, one from our own calculations in space group C2/c.", "The ground state's bands, in r²SCAN+rVV10, touch or overlap only slightly, and that functional can close a real gap.", "Spin–orbit coupling takes the ground state's density of states at the Fermi level from 0.17 to 0.20 per eV per atom."]}, "run_times": {"this_property": ["Our DFT code, r²SCAN+rVV10 single point with Bader charges (5 atoms, 648 k-points): 23 s on 4 vCPUs (Intel Xeon)."]}}